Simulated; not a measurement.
{"property": "formation energy and charge levels of a defect in a 2D semiconductor or insulator", "host": "monolayer WS₂ (2H)", "formula": "WS2", "defect": "C on a site of S beside C on a site of S across the layer", "symbol": "C_S–C_S(across)", "series": ["Atoms on a site of S, beside another of the same across the layer, in monolayer WS₂, with what is put in changing", "Monolayers with C on the site of an anion beside C on the site of an anion across the layer, with the host changing"], "method": "Plane-wave PAW DFT in our DFT code, on a free-standing monolayer that repeats only in its plane, with no symmetry and no vibrations. r²SCAN+rVV10 made 71 rough relaxations in a cell of 48 sites at one k-point, from different sites, remade bonds, random moves and net spins, and from the lowest neutral shapes among 120 relaxations in the learned potential PET-MAD and in another. r²SCAN+rVV10 relaxed the lowest few at each charge in the main cell of 108 sites at Γ, and HSE06, which has no dispersion here, relaxed the lowest few of those, and each charge's shape at the next. r²SCAN+rVV10 also tried HSE06's lowest. rev-vdW-DF2 relaxed only r²SCAN+rVV10's lowest, or failing that HSE06's. Each of these three functionals has its own lattice, which is held. Forces were brought under 0.025 eV/Å. The charges from −2 to +2 were tried. The screened hybrid is a single point on HSE06's structure. It is r²SCAN with a share of exact exchange that follows the sheet's calculated screening, from 7% at short range to 100% at long range. Spin–orbit coupling is only in the values that name it, which are single points with any moment along the normal. Each listed charge's lowest state in the main cell was tested by our DFT code's search for lower electronic states. A charged cell is corrected to a lone defect by our own form of the dielectric-slab correction (after Komsa and others, Phys. Rev. X 4, 031044), with r²SCAN+rVV10's static polarisabilities and the far atoms' potentials. The large cell has 243 sites.", "lab_check_and_known_error": "This kind missed its lab check for levels, sites and ionisation energies, and passed it for the type of doping. The levels were measured by tunnelling in Mo and W dichalcogenides on substrates, while these sheets are free, and are themselves uncertain by 0.1 to 0.35 eV. With spin–orbit shifts added, HSE06's one-electron levels missed 21 measured depths by 0.30 eV on average (14% of the gap, against a mark of 10%), mostly by being shallower, and ordered 87% of clearly different pairs rightly. Its charge transition levels missed 12 by 0.29 eV (15%), the screened hybrid's by 0.27 (14%), and both ordered only 55% rightly. HSE06 had the measured type of doping in 24 of 26 cases, and the site, shape or spin in 10 of 14, some of them measured on thicker crystals, and two hosts' ionisation energies missed by 3% on average. Before doubtful measurements were set aside those were 25 of 29, 10 of 15 and, for three hosts, 6%. No formation energy was checked against a measurement. In r²SCAN+rVV10, and mostly in Mo and W dichalcogenides, a cell about twice as large moved formation energies and levels by 0.02 eV on average (under 1% of the mean energy or gap), though a shallow carrier's can move by 0.2. In that functional VASP repeated 49 formation energies to 0.02 eV on average (0.7% of their mean size), and 99 levels to under 0.01 eV (0.3% of the gap). In 59 cases from across this kind, a search with three times the starts found an HSE06 state that was over 0.1 eV lower (4% of a typical gap) at 10 of 195 charges, by up to 0.85 eV, though at none in a Mo or W dichalcogenide.", "definitions": "A defect counts as named while its guests stay near their sites and no other atom leaves its own by most of a bond. Other defects of the same atoms, such as swaps, weren't searched in full. Charge transition levels are thermodynamic, between the lowest shapes and spins found at each charge, and include the weakly screened energy of charging a sheet in vacuum. Of the band gaps, only the screened hybrid's and G₀W₀'s have that energy too, so a level just beyond another method's edge (a negative depth) can be inside a free sheet's gap. The screened hybrid's depths can be a few tenths of an eV too large, as its gap is mostly wider than G₀W₀'s and lacks spin–orbit coupling. A substrate or a dielectric would narrow the gap, and make donors and acceptors shallower. A carrier spreads over the cell if its mean weight on the outer half of the atoms is over 60% of that on all. A charge that is only such a carrier isn't counted, and a method that doesn't hold a charge has no value for its levels. A defect that is positive at mid-gap acts as a donor, and one that is negative as an acceptor, while a neutral one may still be a deep trap. There two charges are given where a level lies within 0.1 eV, and a neutral defect's spread carrier counts as given up. The screening length is 2π times the in-plane polarisability. One-electron levels are Kohn–Sham eigenvalues above that method's valence band, aligned by the far atoms with no charge correction. They're among the ten bands on either side of the last filled one, less those that spread over the cell. Without spin or spin–orbit coupling each holds two electrons. HSE06's solid reservoirs have r²SCAN+rVV10's cells, which are scaled to its own minimum unless they hold layers, chains or molecules. In a limit that is rich in one of the host's elements, the monolayer sets the other's, and no further compound is considered. A method in which the monolayer is unstable against its elements has no such limits. Heights count from the bent sheet, and nearest atoms are in Å from the defect's middle, with z along the normal. Moments are Hirshfeld's. A small v is a vacancy.", "notes": ["In HSE06 the level to the charge +2 lies well inside the valence band, and isn't listed."], "host_values": {"lattice_constants_Å": {"HSE06": [3.159], "r²SCAN+rVV10": [3.17], "rev-vdW-DF2": [3.173]}, "bonds_in_HSE06_Å": {"W–S": [2.4]}, "band_gap_eV": {"HSE06": 2.36, "screened hybrid": 2.93, "r²SCAN+rVV10": 1.97, "rev-vdW-DF2": 1.86, "r²SCAN+rVV10 with spin–orbit coupling": 1.71, "G₀W₀ from r²SCAN, on HSE06's structure": 2.7}, "valence_band_from_the_vacuum_eV": {"HSE06": -6.11, "screened hybrid": -6.43, "r²SCAN+rVV10": -5.95, "rev-vdW-DF2": -5.93, "r²SCAN+rVV10 with spin–orbit coupling": -5.72}, "static_screening_length_in_r²SCAN+rVV10_Å": 37.7, "formation_energy_eV_per_formula_unit": {"HSE06": -2.74, "r²SCAN+rVV10": -2.55, "rev-vdW-DF2": -2.49}}, "formation_energy_when_neutral_eV": {"from graphite and α-S": {"HSE06": 7.39, "r²SCAN+rVV10": 7.11, "rev-vdW-DF2": 6.93, "r²SCAN+rVV10 in the large cell": 7.09}, "on the two limits": "They are lower bounds, since a guest's own compounds with the host's elements may form first, which can raise them by several eV.", "W-rich, with C from graphite": {"HSE06": 4.65, "r²SCAN+rVV10": 4.56, "rev-vdW-DF2": 4.44}, "S-rich, with C from graphite": {"HSE06": 7.39, "r²SCAN+rVV10": 7.11, "rev-vdW-DF2": 6.93}}, "energy_to_part_it_into_its_two_neutral_defects_eV": {"HSE06": 0.52, "r²SCAN+rVV10": 0.51, "rev-vdW-DF2": 0.37}, "charge_with_the_Fermi_level_at_mid_gap": {"HSE06": "-1", "screened hybrid": "-1", "r²SCAN+rVV10": "0 or -1", "rev-vdW-DF2": "0 or -1"}, "charges_stable_within_the_gap": {"HSE06": [0, -1, -2], "screened hybrid": [1, 0, -1, -2]}, "charge_transition_levels": [{"transition": "(+1/0)", "from_the_vacuum_eV": {"HSE06": -6.24, "screened hybrid": -6.24, "r²SCAN+rVV10": -6.18, "rev-vdW-DF2": -6.21, "r²SCAN+rVV10 in the large cell": -6.19}, "above_the_valence_band_eV": {"HSE06": -0.13, "screened hybrid": 0.19, "r²SCAN+rVV10": -0.23, "rev-vdW-DF2": -0.28, "r²SCAN+rVV10 in the large cell": -0.23}, "below_the_conduction_band_eV": {"HSE06": 2.49, "screened hybrid": 2.74, "r²SCAN+rVV10": 2.2, "rev-vdW-DF2": 2.15, "r²SCAN+rVV10 in the large cell": 2.21}}, {"transition": "(0/-1)", "from_the_vacuum_eV": {"HSE06": -5.06, "screened hybrid": -5.08, "r²SCAN+rVV10": -5.0, "rev-vdW-DF2": -5.02, "r²SCAN+rVV10 with spin–orbit coupling": -4.99, "r²SCAN+rVV10 in the large cell": -4.99}, "above_the_valence_band_eV": {"HSE06": 1.05, "screened hybrid": 1.36, "r²SCAN+rVV10": 0.95, "rev-vdW-DF2": 0.91, "r²SCAN+rVV10 with spin–orbit coupling": 0.73, "r²SCAN+rVV10 in the large cell": 0.96}, "below_the_conduction_band_eV": {"HSE06": 1.31, "screened hybrid": 1.57, "r²SCAN+rVV10": 1.02, "rev-vdW-DF2": 0.96, "r²SCAN+rVV10 with spin–orbit coupling": 0.98, "r²SCAN+rVV10 in the large cell": 1.01}}, {"transition": "(-1/-2)", "from_the_vacuum_eV": {"HSE06": -3.94, "screened hybrid": -3.95, "r²SCAN+rVV10": -3.91, "rev-vdW-DF2": -3.96, "r²SCAN+rVV10 with spin–orbit coupling": -3.91, "r²SCAN+rVV10 in the large cell": -3.92}, "above_the_valence_band_eV": {"HSE06": 2.17, "screened hybrid": 2.48, "r²SCAN+rVV10": 2.04, "rev-vdW-DF2": 1.97, "r²SCAN+rVV10 with spin–orbit coupling": 1.82, "r²SCAN+rVV10 in the large cell": 2.03}, "below_the_conduction_band_eV": {"HSE06": 0.19, "screened hybrid": 0.44, "r²SCAN+rVV10": -0.07, "rev-vdW-DF2": -0.11, "r²SCAN+rVV10 with spin–orbit coupling": -0.11, "r²SCAN+rVV10 in the large cell": -0.06}}], "agreement_of_the_methods": "HSE06, r²SCAN+rVV10 and rev-vdW-DF2 agree on the sign of the formation energy from the elements, and span 0.46 eV, or 6% of the largest. HSE06, screened hybrid, r²SCAN+rVV10 and rev-vdW-DF2 agree on its charge at mid-gap, though a level lies close to there. From the vacuum, the 4 functionals' (+1/0) levels span 0.06 eV, or 3% of HSE06's gap. From the vacuum, the 4 functionals' (0/-1) levels span 0.08 eV, or 3% of HSE06's gap. From the vacuum, the 4 functionals' (-1/-2) levels span 0.05 eV, or 2% of HSE06's gap.", "states": [{"charge": 1, "method": "HSE06", "net_spin_μB": 1, "structure": "One C lies 0.68 Å inwards from a site of S, with 1 C at 1.75 Å and 3 W at 2.01 and 2.04 (×2) Å. One C lies 0.69 Å inwards from a site of S, with 1 C at 1.75 Å and 3 W at 2.01 and 2.04 (×2) Å. The two sites are 3.12 Å apart, one above the other. The C and the other C are 1.75 Å apart.", "largest_moments_μB": ["W 0.20", "W 0.19", "W 0.10", "W 0.10", "W 0.08"], "Bader_charges_e": ["C -0.94", "C -0.94"], "one_electron_levels_in_the_gap_eV": {"HSE06": ["0.62: up, empty, 45% on W, 34% on S, 21% on C", "0.43: down, empty, 65% on W, 28% on S, 7% on C", "0.72: down, empty, 47% on W, 36% on S, 17% on C"]}, "charge_correction_eV": 0.77, "nearest_atoms": ["C 0.00 0.00 0.88", "C 0.00 0.00 -0.87", "W 0.01 -1.82 0.01", "W -1.56 0.97 0.01", "W 1.57 0.97 0.00", "S 3.15 0.00 -1.54", "S -3.14 0.00 -1.54", "S -3.15 0.01 1.55", "S 3.15 0.01 1.55", "S -1.60 -2.72 -1.55", "S -1.60 -2.72 1.57", "S 1.60 -2.72 -1.55", "S 1.60 -2.72 1.57", "S 1.57 2.78 -1.57", "S -1.57 2.78 -1.57", "S -1.57 2.78 1.57", "S 1.57 2.78 1.57"], "next_states_found": [{"higher_by_eV": {"HSE06": 0.27}, "net_spin_μB": 3, "structure": "One C lies 0.72 Å inwards from a site of S, with 1 C at 1.68 Å and 3 W at 2.04 Å. One C lies 0.72 Å inwards from a site of S, with 1 C at 1.68 Å and 3 W at 2.04 Å. The two sites are 3.12 Å apart, one above the other. The C and the other C are 1.69 Å apart."}]}, {"charge": 0, "method": "HSE06", "net_spin_μB": 0, "structure": "One C lies 0.68 Å inwards from a site of S, with 1 C at 1.77 Å and 3 W at 2.03 Å. One C lies 0.67 Å inwards from a site of S, with 1 C at 1.77 Å and 3 W at 2.03 Å. The two sites are 3.12 Å apart, one above the other. The C and the other C are 1.77 Å apart.", "Bader_charges_e": ["C -0.94", "C -0.94"], "one_electron_levels_in_the_gap_eV": {"HSE06": ["0.08 (×2): filled, 67% on W, 28% on S", "0.81: empty, 45% on W, 36% on S, 20% on C"], "r²SCAN+rVV10 with spin–orbit coupling": ["0.35 (×2): empty"]}, "nearest_atoms": ["C 0.00 0.00 0.88", "C 0.00 0.00 -0.89", "W 0.00 -1.82 0.00", "W 1.58 0.91 0.00", "W -1.58 0.91 0.00", "S -1.57 2.75 1.55", "S -1.57 2.75 -1.56", "S 3.16 -0.02 1.56", "S 1.57 2.75 1.56", "S -3.16 -0.02 1.55", "S -3.16 -0.01 -1.56", "S 1.59 -2.73 1.55", "S -1.60 -2.73 1.55", "S -1.60 -2.73 -1.56", "S 1.60 -2.73 -1.56", "S 3.16 -0.01 -1.55", "S 1.57 2.75 -1.56"], "next_states_found": [{"higher_by_eV": {"HSE06": 0.22}, "net_spin_μB": 2, "structure": "One C lies 0.71 Å inwards from a site of S, with 1 C at 1.71 Å and 3 W at 2.02 and 2.04 (×2) Å. One C lies 0.71 Å inwards from a site of S, with 1 C at 1.71 Å and 3 W at 2.02 and 2.04 (×2) Å. The two sites are 3.12 Å apart, one above the other. The C and the other C are 1.70 Å apart."}]}, {"charge": -1, "method": "HSE06", "net_spin_μB": 1, "structure": "One C lies 0.69 Å inwards from a site of S, with 1 C at 1.73 Å and 3 W at 2.03 Å. One C lies 0.69 Å inwards from a site of S, with 1 C at 1.73 Å and 3 W at 2.03 Å. The two sites are 3.12 Å apart, one above the other. The C and the other C are 1.73 Å apart.", "largest_moments_μB": ["C 0.15", "C 0.15"], "Bader_charges_e": ["C -0.95", "C -0.95"], "one_electron_levels_in_the_gap_eV": {"HSE06": ["0.19 (×2): up, filled, 66% on W, 29% on S, 5% on C", "0.53: up, filled, 47% on W, 36% on S, 18% on C", "0.27 (×2): down, filled, 65% on W, 29% on S, 6% on C", "1.15: down, empty, 40% on W, 34% on S, 26% on C"], "r²SCAN+rVV10 with spin–orbit coupling": ["0.16: filled", "0.20: filled", "0.36: filled", "0.64: empty"]}, "charge_correction_eV": 0.78, "nearest_atoms": ["C 0.00 0.00 0.86", "C 0.00 0.00 -0.87", "W -1.59 0.92 0.00", "W 1.59 0.92 0.00", "W 0.00 -1.84 0.00", "S -1.57 2.73 1.56", "S 3.15 -0.01 1.56", "S -1.57 2.73 -1.57", "S 1.58 -2.73 1.56", "S 1.57 2.73 1.56", "S -3.15 -0.01 1.56", "S -3.16 0.00 -1.57", "S -1.58 -2.73 1.56", "S 1.58 -2.73 -1.57", "S 3.16 0.00 -1.57", "S 1.57 2.74 -1.57", "S -1.58 -2.73 -1.57"]}, {"charge": -2, "method": "HSE06", "net_spin_μB": 0, "structure": "One C lies 0.71 Å inwards from a site of S, with 1 C at 1.69 Å and 3 W at 2.03 Å. One C lies 0.71 Å inwards from a site of S, with 1 C at 1.69 Å and 3 W at 2.03 Å. The two sites are 3.12 Å apart, one above the other. The C and the other C are 1.69 Å apart.", "Bader_charges_e": ["C -1.00", "C -1.00"], "one_electron_levels_in_the_gap_eV": {"HSE06": ["0.40 (×2): filled, 65% on W, 29% on S, 7% on C", "0.89: filled, 40% on W, 35% on S, 25% on C"], "r²SCAN+rVV10 with spin–orbit coupling": ["0.12 (×2): filled", "0.33 (×2): filled", "0.69 (×2): filled"]}, "charge_correction_eV": 3.17, "nearest_atoms": ["C 0.00 0.00 0.85", "C 0.00 0.00 -0.84", "W 0.00 -1.84 0.00", "W -1.59 0.92 0.00", "W 1.59 0.92 0.00", "S -1.58 2.72 -1.57", "S 1.57 -2.73 -1.57", "S 3.15 0.01 -1.57", "S -1.57 -2.73 -1.57", "S -1.58 2.72 1.57", "S 1.57 -2.73 1.57", "S 3.15 0.01 1.57", "S 1.58 2.72 1.57", "S 1.58 2.72 -1.57", "S -3.15 0.01 1.57", "S -3.15 0.01 -1.57", "S -1.57 -2.73 1.57"]}], "run_times": ["r²SCAN+rVV10 single point in our DFT code (48 atoms): 13 s on 4 vCPUs (AMD EPYC).", "r²SCAN+rVV10 rough relaxations of the search, up to eight in turn, in our DFT code, 16 runs (48 atoms): 27 to 750 s each on 4 vCPUs (AMD EPYC 9755).", "relaxations with a learned potential, and not DFT (48 atoms): 3 s on one shared H100.", "relaxations with the learned potential PET-MAD, and not DFT (48 atoms): 124 s on 16 vCPUs (AMD EPYC).", "r²SCAN+rVV10 single point in our DFT code, 7 runs (108 atoms): 21 to 100 s each on 16 vCPUs (AMD EPYC, AMD EPYC 9755, Intel Xeon 6975P-C).", "r²SCAN+rVV10 relaxation in our DFT code, 8 runs (108 atoms): 66 to 177 s each on 16 vCPUs (AMD EPYC 9755, Intel Xeon 6975P-C).", "HSE06 single point in our DFT code (108 atoms): 15 s on one H200.", "HSE06 relaxation in our DFT code, 7 runs (108 atoms): 12 to 19 s each on one H100.", "HSE06 search for a lower electronic state in our DFT code, 5 runs (108 atoms): 28 to 47 s each on one H100.", "r²SCAN+rVV10 search for a lower electronic state in our DFT code, 5 runs (108 atoms): 217 to 467 s each on 16 vCPUs (AMD EPYC 9755, Intel Xeon 6975P-C).", "screened hybrid single point in our DFT code (108 atoms): 20 s on one H200.", "screened hybrid single point with a search for a lower electronic state in our DFT code, 5 runs (108 atoms): 31 to 77 s each on one H100.", "rev-vdW-DF2 single point in our DFT code (108 atoms): 19 s on 16 vCPUs (AMD EPYC).", "rev-vdW-DF2 relaxation with a search for a lower electronic state in our DFT code, 5 runs (108 atoms): 58 to 183 s each on 16 vCPUs (AMD EPYC 9755, Intel Xeon 6975P-C).", "r²SCAN+rVV10 spin–orbit single point in our DFT code (108 atoms): 9 s on one H200.", "r²SCAN+rVV10 spin–orbit single point with a search for a lower electronic state in our DFT code, 5 runs (108 atoms): 16 to 30 s each on one H100.", "r²SCAN+rVV10 single point in our DFT code (243 atoms): 12 s on one H100.", "r²SCAN+rVV10 relaxation in our DFT code, 5 runs (243 atoms): 14 to 32 s each on one H100."]}